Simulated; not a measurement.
{"formula": "Li3Mg2PdO6", "space_group": "C2/m", "property": "relaxed structure and formation energy", "method": {"name": "r²SCAN", "program": "dft", "known_error": "On oxides and halides in our tests, it missed measured formation enthalpies by 0.07 eV per atom and volumes by 1% on average. Its competing phases and elements may have used any of our builds. Put on one zero, their energies agreed within 0.13 meV per atom in nine of ten, but about one magnetic run in fifty ended in another state."}, "notes": ["A learned potential took the relaxation's first steps, and DFT finished it. No distortion of lower symmetry was looked for, except any that an order of spins or orbitals brings, so the crystal may be unstable against one.", "The hull is built from a list of measured and predicted phases of these elements, in the same method. Most of those were relaxed by a learned potential and then loosely by DFT, which in a few left the potential's cell as it was.", "In our tests the cohesive energies of 22 transition metals missed by 0.4 eV per atom on average, and a compound carries its elements' errors in proportion.", "The states at the Fermi level are averaged over about 0.1 eV.", "A label such as Li1 counts that element's sites, in the structure's order.", "The formation energy is relative to bcc Li, hcp Mg, fcc Pd (ferromagnetic in r²SCAN, unlike the real metal; the moments lower that metal by about 10 meV per Pd atom) and O₂ molecules.", "Our list of phases has no other structure of this formula, so none was compared.", "Without a U, r²SCAN can turn an insulating oxide or halide with moments into a metal.", "r²SCAN can give a metal moments that are too large, or that the real one lacks, and can choose the wrong order."], "structure": {"cell": {"a": 5.133, "b": 8.905, "c": 5.067, "beta": 109.69}, "sites": [["Li", "2a", 0, 0, 0], ["Li", "4g", 0, 0.3388, 0], ["Mg", "4h", 0, 0.1673, 0.5], ["Pd", "2d", 0, 0.5, 0.5], ["O", "4i", 0.2555, 0, 0.7319], ["O", "8j", 0.2383, 0.3394, 0.7341]], "relaxed_in": "r²SCAN", "before_relaxation": {"source": "a calculated one from the Alexandria database", "space_group": "C2/m", "cell": {"a": 5.202, "b": 9.03, "c": 5.153, "beta": 109.67}, "sites": [["Li", "2a", 0, 0, 0], ["Li", "4g", 0, 0.339, 0], ["Mg", "4h", 0, 0.1675, 0.5], ["Pd", "2d", 0, 0.5, 0.5], ["O", "4i", 0.2538, 0, 0.7312], ["O", "8j", 0.2392, 0.3387, 0.7341]]}}, "values": {"formation_energy_eV_per_atom": -1.928, "energy_above_hull_meV_per_atom": 38, "cohesive_energy_eV_per_atom": 4.37, "band_gap_eV": 0.0, "states_at_fermi_level_per_eV_per_atom": 0.33, "unenhanced_sommerfeld_coefficient_mJ_per_K2_per_mol_of_atoms": 0.78, "density_g_per_cm3": 4.14, "volume_Å3_per_atom": 9.08, "magnetic_order": "ferromagnetic", "kind_of_order_is_decided_in_this_method": true, "net_moment_μB_per_formula_unit": 1.0, "dimensions_of_bonding": 3, "is_polar": false, "nearest_neighbours_Å": {"Pd–O": 1.99, "Mg–O": 2.07, "Li–O": 2.08}, "neighbours": {"Li1": "6 O (4 at 2.11 and 2 at 2.18 Å) [LiO₆ octahedron, angles 85 to 95°]", "Li2": "6 O (2 at 2.08, 2 at 2.10 and 2 at 2.22 Å) [LiO₆ octahedron, angles 86 to 94°]", "Mg": "6 O at 2.07 Å [MgO₆ octahedron, angles 84 to 94°]", "Pd": "6 O at 1.99 Å [PdO₆ octahedron]", "O1": "1 Pd at 1.99 Å, 2 Mg at 2.07 Å and 3 Li (2 at 2.08 and 1 at 2.18 Å)", "O2": "1 Pd at 1.99 Å, 2 Mg at 2.07 Å and 3 Li (1 at 2.10, 1 at 2.11 and 1 at 2.22 Å)"}, "shortest_distances_of_other_pairs_Å": {"Li–Li": 2.87, "Li–Pd": 2.91, "Li–Mg": 2.94, "Mg–Mg": 2.96, "Mg–Pd": 2.96}, "lowest_mixture_of_other_formulas": [{"formula": "Li2PdO3", "space_group": "C2/m", "share_of_atoms": 0.5, "formation_energy_eV_per_atom": -1.443, "structure_is_from": "the Materials Project"}, {"formula": "MgO", "space_group": "Fm-3m", "share_of_atoms": 0.333, "formation_energy_eV_per_atom": -2.973, "structure_is_from": "the Materials Project"}, {"formula": "Li2O2", "space_group": "P6_3/mmc", "share_of_atoms": 0.167, "formation_energy_eV_per_atom": -1.528, "structure_is_from": "the Materials Project"}], "energy_above_that_mixture_meV_per_atom": 38}, "notes_on_the_results": {"notes": ["Through its 6 O, each Li shares edges with 6 Li, 4 Mg and 2 Pd, and corners with 4 Mg and 2 Pd. Through its 6 O, Mg shares edges with 6 Li, 3 Mg and 3 Pd, and corners with 6 Li. Through its 6 O, Pd shares edges with 6 Li and 6 Mg, and corners with 6 Li.", "Its Fermi level lies about 0.4 eV below a gap of about 2.0 eV, with 1 hole between them for every 12 atoms."]}, "run_times": {"relaxation_and_ground_state": ["The learned potential PET-MAD, first guess at the structure, which DFT may not use (12 atoms): 8 s on 4 vCPUs (AMD EPYC).", "r²SCAN single point, 2 runs (12 atoms): 12 s (100 k-points, spin-polarised) and 17 s (294 k-points, light settings) on 4 vCPUs (Intel Xeon).", "r²SCAN single point, 13 runs (spin-polarised): from 6 s (12 atoms, 294 k-points, light settings) to 37 s (24 atoms, 405 k-points) on 16 vCPUs, summing to 3.5 min.", "r²SCAN relaxation, 5 runs (spin-polarised): from 10 s (12 atoms, 360 k-points, 6 steps) to 2.6 min (48 atoms, 240 k-points, 2 steps) on 16 vCPUs (Intel Xeon), summing to 6.5 min.", "r²SCAN single point with band energies, 3 runs (12 atoms, 960 k-points, spin-polarised): from 18 s (bands at 47 k-points) to 29 s (bands at 631 k-points) on 16 vCPUs (Intel Xeon), summing to 75 s.", "Together these used 3.0 vCPU-hours."]}}